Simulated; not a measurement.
{"material": "amorphous SiO₂/largely crystalline HfO₂ with an oxide layer of 50% Nd and 50% W", "family": "dipole layers between amorphous silica and largely crystalline hafnia", "design": {"dopant": "W", "codopant": "Nd", "share": 50}, "added_cations_1e14_per_cm2": {"Nd": 3.63, "W": 3.63}, "method": "Learned potentials made this structure. NEP89 quenched the two films, and PET-MAD relaxed them, and then, with every mass set to 25 u, melted the middle of the stack at 5000 K, held it at 3200 K for 4.5 ps, cooled it to 1400 K in 9 ps and then to 100 K, and relaxed it. r²SCAN in our DFT code at 500 eV (PAW, Γ point, dipole correction) then relaxed it for up to 12 steps, towards 0.12 eV/Å. Atoms tagged 0 stayed where the potentials put them, and those tagged 2 moved as one body. The undoped stacks' and crystalline oxides' values were calculated beforehand in our DFT code, with the same PAW files. A threshold shift is the vacuum step of a blank, which is the same stack with a layer of HfO₂, less this stack's. The learned potential is poor for open 4f shells, so it melted La in place of Nd, and only the DFT relaxation tells the two apart. There Nd is trivalent, with its 4f electrons held in the core, so their levels are left out of the gap.", "check_against_measurements": "This method missed its check: for six elements, differences between mean shifts were 0.32 V off, where 0.25 was allowed and predicting no change gives 0.44. That supports a large change's direction, and not its size. The other quantities are unchecked. No measured shift was compared for Nd. No measured shift was compared for W.", "limits": "There is no silicon channel, gate metal or fixed charge, and the layer was put at the interface by hand. The potentials have no explicit long-range electrostatics. PET-MAD's energies favour large dipoles more than r²SCAN's do, so it probably exaggerates differences between layers. The slab's free faces can set its gap. The melt's height is fixed by an assumed volume for each oxide, which the added thickness mostly repeats.", "note": "This is one small glass. Its step scatters from glass to glass by 0.6 to 1.2 V, depending on the layer, so only the mean of many is a prediction. A state's shares are as our DFT code divides it among the atoms, and another division would give other shares.", "caution": "Some of these results are doubtful; see the notes after them.", "zero_of_the_shifts": "The blank only adds HfO₂ to HfO₂, which should shift nothing, yet its vacuum step lies 0.26 ± 0.05 V from that of the stack with no layer, for an unknown cause. So the zero of these shifts is unsure by about that much, and those from the blank were mostly more negative than the measured ones.", "threshold_shift_of_all_cells_V": {"mean": -0.322, "standard_error": 0.081, "cells": 128, "mean_from_the_stack_with_no_layer": -0.058}, "r2SCAN": {"vacuum_step_hafnia_less_silica_eV": -0.943, "slab_gap_eV": 3.844, "highest_filled_state_shares": {"O": 0.95, "Si": 0.0, "Hf": 0.05, "Nd": 0.0, "W": 0.0}, "lowest_empty_state_shares": {"O": 0.41, "Si": 0.0, "Hf": 0.02, "Nd": 0.05, "W": 0.52}, "threshold_shift_V": -0.485, "largest_force_left_eV_per_angstrom": 0.201, "dopants": {"Nd": {"effective_coordination_number": 5.85, "oxygen_bond_angstrom": 2.422, "share_of_its_oxygens_on_Si": 0.31, "share_of_its_oxygens_on_Hf": 0.38}, "W": {"effective_coordination_number": 3.97, "oxygen_bond_angstrom": 1.783, "share_of_its_oxygens_on_Si": 0.06, "share_of_its_oxygens_on_Hf": 0.38}}, "Si_O_Si_bridges": 46, "oxygens_on_one_Si": 5, "O_O_bonds": 0}, "structure_from_the_learned_potentials": {"cell_angstrom": [10.5, 10.5, 30.0], "elements": "O Si Si Si O O O Si O O O Si Si O Si O Si Si Si O Si O O Si O O O Si Si O O O O O Si O O Si O O Si O O O O Si O O Si O O O O Si O Si O O O Si Si O O Si O O O O O O O O O O O O O O O Hf O O O Hf O O O Hf O O Hf O Hf O O O O Hf O O O Hf O O Hf O O Hf Hf Hf O O O Hf O Hf O O O O O Hf Hf Hf Hf O O O Hf Hf O O Hf O O O Hf Hf Hf O Hf O O O O O O O Nd O O O O O Nd O O O Nd O O O W W W Nd W O O O", "tags": "00111100000110111001000110100110001110100111110011010100111110001101111012212111111212121221211121122221122121122121221212122111122212221121222111111111111111111111111111", "positions_angstrom": [[3.377, 3.662, 5.848], [4.443, 4.417, 6.832], [7.184, 6.578, 8.982], [3.827, 0.857, 12.147], [8.453, 7.554, 9.156], [0.393, 3.09, 11.858], [4.053, 10.207, 8.296], [3.452, 9.07, 7.294], [10.32, 10.194, 5.661], [0.429, 7.787, 6.945], [9.6, 4.135, 7.159], [4.291, 8.349, 12.109], [4.889, 10.004, 9.746], [0.727, 4.237, 5.204], [4.688, 3.685, 13.363], [3.924, 9.849, 12.752], [10.137, 4.603, 11.244], [1.226, 7.245, 8.293], [0.24, 4.218, 8.278], [3.435, 4.547, 12.783], [5.361, 7.169, 6.776], [0.87, 9.965, 8.116], [9.397, 2.346, 5.171], [9.555, 7.556, 10.336], [0.852, 1.378, 9.835], [4.699, 8.564, 6.39], [7.654, 0.277, 12.076], [9.644, 3.925, 5.572], [10.428, 0.563, 8.791], [9.487, 6.241, 11.297], [9.087, 0.136, 9.616], [4.219, 6.012, 6.709], [7.773, 5.666, 7.804], [6.551, 6.678, 5.784], [1.55, 2.272, 10.964], [5.623, 3.587, 10.424], [10.13, 3.994, 9.717], [0.819, 9.331, 6.616], [2.216, 1.304, 12.111], [2.749, 7.837, 8.131], [1.814, 3.294, 6.051], [6.846, 5.842, 10.411], [8.433, 9.079, 14.094], [4.564, 2.097, 12.895], [6.083, 4.397, 12.753], [2.766, 5.689, 11.81], [6.019, 4.172, 6.439], [0.948, 5.666, 8.389], [7.971, 10.046, 10.651], [6.559, 9.955, 9.808], [9.992, 1.498, 7.538], [0.509, 7.819, 9.684], [1.41, 1.772, 5.64], [4.091, 4.012, 9.939], [2.364, 9.515, 6.165], [7.235, 5.285, 6.294], [3.095, 7.222, 12.308], [2.814, 3.086, 10.38], [1.191, 5.362, 11.562], [8.16, 0.098, 13.648], [6.816, 4.395, 11.264], [4.112, 3.984, 8.356], [5.928, 7.349, 8.304], [10.37, 1.303, 5.957], [8.412, 4.082, 11.596], [8.794, 8.703, 11.26], [1.483, 3.366, 7.649], [4.417, 0.783, 10.631], [4.377, 8.662, 10.494], [9.348, 1.116, 13.934], [3.66, 5.497, 10.439], [8.346, 4.826, 5.178], [1.749, 1.57, 21.092], [3.427, 5.424, 23.012], [10.426, 0.173, 23.009], [8.641, 1.558, 21.15], [6.926, 7.952, 22.822], [5.132, 4.1, 20.956], [9.868, 6.499, 15.197], [3.392, 8.267, 20.685], [5.207, 6.844, 21.176], [1.774, 0.182, 14.541], [5.17, 9.337, 20.949], [10.427, 3.95, 24.398], [1.616, 9.371, 20.838], [8.675, 2.656, 24.769], [8.657, 4.059, 21.001], [1.676, 1.287, 23.291], [6.957, 5.772, 15.111], [5.176, 7.909, 24.777], [3.427, 3.949, 24.394], [4.574, 3.636, 14.96], [5.178, 1.286, 23.292], [10.331, 6.983, 19.074], [1.584, 6.818, 21.099], [6.87, 6.909, 19.14], [3.425, 2.698, 22.808], [8.673, 0.363, 19.488], [5.197, 1.539, 21.123], [1.68, 5.097, 24.828], [3.426, 0.171, 23.006], [8.676, 6.542, 23.309], [1.676, 2.656, 24.762], [6.892, 4.409, 19.217], [1.666, 5.58, 19.38], [8.677, 10.353, 24.825], [10.427, 5.426, 23.016], [6.922, 8.254, 20.691], [10.426, 9.206, 24.404], [1.671, 0.364, 19.388], [10.416, 1.608, 19.248], [5.177, 2.655, 24.764], [10.419, 2.702, 22.81], [8.652, 5.514, 19.55], [5.177, 5.096, 24.827], [10.42, 8.229, 20.679], [10.418, 7.953, 22.823], [8.674, 7.91, 24.784], [8.709, 9.359, 20.912], [6.925, 2.7, 22.809], [3.474, 4.36, 19.0], [8.676, 1.289, 23.294], [6.916, 2.969, 20.697], [5.179, 6.538, 23.305], [6.928, 3.948, 24.397], [6.961, 1.658, 19.135], [6.934, 9.66, 19.177], [1.926, 0.572, 17.292], [5.187, 0.286, 19.476], [3.427, 9.205, 24.401], [6.929, 5.425, 23.014], [1.678, 10.352, 24.822], [10.435, 2.998, 20.694], [5.176, 10.351, 24.823], [1.674, 7.91, 24.776], [8.678, 5.098, 24.829], [5.147, 5.621, 19.558], [3.434, 2.974, 20.685], [6.927, 9.204, 24.403], [3.564, 1.741, 19.088], [1.677, 6.539, 23.306], [6.928, 0.171, 23.009], [3.424, 7.949, 22.82], [8.66, 6.816, 21.135], [10.373, 9.608, 18.961], [3.444, 9.699, 19.167], [7.081, 8.043, 16.574], [5.401, 0.731, 17.219], [7.717, 7.117, 13.248], [1.39, 5.468, 17.257], [8.545, 5.835, 17.399], [5.309, 5.575, 17.37], [1.44, 4.602, 14.542], [1.727, 4.11, 20.836], [0.689, 2.215, 14.176], [10.373, 4.45, 19.232], [6.94, 0.6, 14.734], [9.995, 3.57, 15.939], [9.59, 8.289, 17.041], [1.236, 8.412, 16.313], [3.409, 6.853, 19.266], [3.933, 9.342, 15.89], [0.353, 5.113, 15.818], [6.894, 6.308, 16.776], [2.293, 9.831, 16.013], [4.482, 3.233, 17.104], [7.004, 1.07, 16.499], [5.701, 7.84, 12.687], [8.484, 0.309, 17.219], [6.966, 2.805, 16.502]]}, "structure_after_r2SCAN": {"cell_angstrom": [10.5, 10.5, 30.0], "elements": "O Si Si Si O O O Si O O O Si Si O Si O Si Si Si O Si O O Si O O O Si Si O O O O O Si O O Si O O Si O O O O Si O O Si O O O O Si O Si O O O Si Si O O Si O O O O O O O O O O O O O O O Hf O O O Hf O O O Hf O O Hf O Hf O O O O Hf O O O Hf O O Hf O O Hf Hf Hf O O O Hf O Hf O O O O O Hf Hf Hf Hf O O O Hf Hf O O Hf O O O Hf Hf Hf O Hf O O O O O O O Nd O O O O O Nd O O O Nd O O O W W W Nd W O O O", "tags": "00111100000110111001000110100110001110100111110011010100111110001101111012212111111212121221211121122221122121122121221212122111122212221121222111111111111111111111111111", "positions_angstrom": [[3.377, 3.662, 5.848], [4.443, 4.417, 6.832], [7.178, 6.574, 8.982], [3.791, 0.889, 12.175], [8.445, 7.554, 9.152], [0.382, 3.136, 11.856], [4.053, 10.207, 8.296], [3.452, 9.07, 7.294], [10.32, 10.194, 5.661], [0.429, 7.787, 6.945], [9.6, 4.135, 7.159], [4.263, 8.387, 12.08], [4.856, 10.034, 9.759], [0.727, 4.237, 5.204], [4.657, 3.719, 13.389], [3.863, 9.866, 12.758], [10.124, 4.635, 11.228], [1.226, 7.245, 8.293], [0.24, 4.218, 8.278], [3.38, 4.538, 12.78], [5.361, 7.169, 6.776], [0.87, 9.965, 8.116], [9.397, 2.346, 5.171], [9.545, 7.565, 10.33], [0.81, 1.395, 9.851], [4.699, 8.564, 6.39], [7.779, 0.361, 12.009], [9.644, 3.925, 5.572], [10.428, 0.563, 8.791], [9.467, 6.258, 11.298], [9.077, 0.085, 9.554], [4.219, 6.012, 6.709], [7.773, 5.666, 7.804], [6.551, 6.678, 5.784], [1.533, 2.298, 10.958], [5.614, 3.594, 10.429], [10.106, 4.009, 9.709], [0.819, 9.331, 6.616], [2.185, 1.344, 12.105], [2.749, 7.837, 8.131], [1.814, 3.294, 6.051], [6.841, 5.847, 10.413], [8.381, 9.2, 14.156], [4.544, 2.133, 12.9], [6.057, 4.427, 12.761], [2.757, 5.705, 11.806], [6.019, 4.172, 6.439], [0.948, 5.666, 8.389], [7.97, 10.056, 10.619], [6.529, 9.961, 9.837], [9.992, 1.498, 7.538], [0.498, 7.824, 9.679], [1.41, 1.772, 5.64], [4.084, 4.02, 9.941], [2.364, 9.515, 6.165], [7.235, 5.285, 6.294], [3.104, 7.229, 12.317], [2.784, 3.107, 10.35], [1.184, 5.399, 11.505], [8.202, 0.206, 13.595], [6.793, 4.407, 11.281], [4.112, 3.984, 8.356], [5.928, 7.349, 8.304], [10.37, 1.303, 5.957], [8.394, 4.105, 11.599], [8.768, 8.703, 11.258], [1.483, 3.366, 7.649], [4.397, 0.809, 10.656], [4.285, 8.702, 10.467], [9.428, 1.15, 13.97], [3.668, 5.505, 10.447], [8.346, 4.826, 5.178], [1.28, 2.048, 20.827], [2.898, 5.912, 22.808], [9.896, 0.661, 22.805], [8.099, 2.051, 20.957], [6.396, 8.44, 22.618], [4.634, 4.614, 20.749], [9.44, 6.612, 14.885], [2.865, 8.794, 20.528], [4.672, 7.349, 20.981], [2.159, 0.792, 14.608], [4.657, 9.831, 20.771], [9.897, 4.438, 24.194], [1.034, 9.81, 20.718], [8.146, 3.144, 24.566], [8.111, 4.559, 20.732], [1.147, 1.775, 23.088], [6.436, 6.496, 14.981], [4.646, 8.397, 24.574], [2.898, 4.437, 24.191], [4.541, 3.723, 14.974], [4.649, 1.774, 23.088], [9.799, 7.434, 18.839], [1.031, 7.263, 20.899], [6.333, 7.402, 18.941], [2.896, 3.186, 22.605], [8.13, 0.809, 19.326], [4.675, 2.024, 20.944], [1.151, 5.585, 24.625], [2.897, 0.659, 22.802], [8.147, 7.03, 23.105], [1.146, 3.144, 24.559], [6.313, 4.848, 18.891], [1.17, 6.043, 19.176], [8.147, 10.841, 24.622], [9.898, 5.914, 22.813], [6.389, 8.74, 20.51], [9.896, 9.694, 24.201], [1.007, 0.741, 19.257], [9.853, 2.056, 19.072], [4.647, 3.143, 24.56], [9.89, 3.19, 22.607], [8.14, 6.007, 19.278], [4.648, 5.584, 24.624], [9.862, 8.64, 20.486], [9.888, 8.441, 22.619], [8.144, 8.398, 24.58], [8.181, 9.833, 20.754], [6.396, 3.188, 22.606], [2.968, 4.9, 18.823], [8.146, 1.777, 23.091], [6.39, 3.464, 20.504], [4.649, 7.026, 23.102], [6.398, 4.436, 24.193], [6.434, 2.161, 18.942], [6.414, 10.144, 19.015], [1.374, 0.867, 17.226], [4.694, 0.783, 19.285], [2.897, 9.693, 24.197], [6.399, 5.913, 22.81], [1.148, 10.84, 24.619], [9.908, 3.487, 20.473], [4.646, 10.839, 24.62], [1.144, 8.398, 24.572], [8.149, 5.586, 24.626], [4.573, 6.161, 19.349], [2.962, 3.459, 20.423], [6.397, 9.692, 24.2], [3.431, 2.388, 18.748], [1.147, 7.027, 23.102], [6.398, 0.659, 22.805], [2.895, 8.437, 22.617], [8.137, 7.272, 20.908], [9.824, 10.014, 18.8], [2.878, 10.312, 19.116], [6.61, 8.781, 16.487], [5.106, 1.135, 16.89], [7.723, 7.248, 13.15], [0.918, 6.001, 17.04], [7.994, 6.486, 17.169], [4.78, 6.202, 17.18], [1.225, 4.909, 14.365], [1.206, 4.564, 20.609], [0.657, 2.474, 14.133], [9.853, 4.912, 18.994], [6.848, 0.794, 14.424], [9.854, 3.779, 15.785], [9.16, 8.728, 16.757], [0.705, 8.967, 15.816], [2.863, 7.414, 19.085], [3.498, 9.402, 16.347], [0.059, 5.389, 15.589], [6.33, 7.048, 16.642], [2.01, 10.192, 16.002], [4.732, 3.679, 17.175], [6.735, 1.291, 16.177], [5.722, 7.956, 12.56], [8.12, 0.568, 17.079], [6.944, 3.009, 16.236]]}, "notes_on_the_results": {"known_limit": "Where our DFT code holds a lanthanide's 4f shell in the core, it uses pslibrary's PAW files with an added f projector. That projector was set by agreement with VASP, so a repeat in VASP isn't wholly independent. "}, "run_times": ["melt and quench of 2 cells with the learned potential PET-MAD, 64 runs (170 atoms): 2,180 to 5,684 s each on 4 vCPUs (AMD EPYC, Intel Xeon).", "r²SCAN relaxation in our DFT code, 128 runs (170 atoms): 143 to 1,262 s each on 16 vCPUs (AMD EPYC, Intel Xeon).", "HSE06 single point in our DFT code, 4 runs (170 atoms): 430 to 771 s each on 16 vCPUs (AMD EPYC, Intel Xeon)."]}